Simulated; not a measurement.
{"formula": "BaCa5Mg4", "space_group": "P4/mmm", "property": "relaxed structure and formation energy", "method": {"name": "r²SCAN", "program": "dft", "known_error": "On alloys and other crystals with few anions or none in our tests, it missed measured formation enthalpies by 0.05 eV per atom and volumes by 1.5% on average. Its competing phases and elements may have used any of our builds. Put on one zero, their energies agreed within 0.13 meV per atom in nine of ten, but about one magnetic run in fifty ended in another state."}, "notes": ["A learned potential took the relaxation's first steps, and DFT finished it. No distortion of lower symmetry was looked for, except any that an order of spins or orbitals brings, so the crystal may be unstable against one.", "The hull is built from a list of measured and predicted phases of these elements, in the same method. Most of those were relaxed by a learned potential and then loosely by DFT, which in a few left the potential's cell as it was.", "The states at the Fermi level are averaged over about 0.1 eV.", "A label such as Ca1 counts that element's sites, in the structure's order.", "The formation energy is relative to bcc Ba, fcc Ca and hcp Mg.", "Our list of phases has no other structure of this formula, so none was compared."], "values": {"formation_energy_eV_per_atom": -0.051, "energy_above_hull_meV_per_atom": 28, "cohesive_energy_eV_per_atom": 1.98, "band_gap_eV": 0.0, "states_at_fermi_level_per_eV_per_atom": 0.87, "unenhanced_sommerfeld_coefficient_mJ_per_K2_per_mol_of_atoms": 2.04, "density_g_per_cm3": 2.02, "volume_Å3_per_atom": 35.68, "magnetic_order": "none", "dimensions_of_bonding": 3, "is_polar": false, "nearest_neighbours_Å": {"Ca–Mg": 3.43, "Ba–Ba": 3.99}, "neighbours": {"Ba": "4 Ba at 3.99 Å and 8 Ca at 4.33 Å [cuboctahedron]", "Ca1": "8 Mg at 3.43 Å and 6 Ca (2 at 3.94 and 4 at 3.99 Å)", "Ca2": "4 Mg at 3.46 Å, 5 Ca (1 at 3.96 and 4 at 3.99 Å) and 4 Ba at 4.33 Å", "Ca3": "8 Mg (4 at 3.44 and 4 at 3.46 Å) and 6 Ca (1 at 3.94, 1 at 3.96 and 4 at 3.99 Å)", "Mg1": "8 Ca (4 at 3.44 and 4 at 3.46 Å)", "Mg2": "8 Ca (4 at 3.43 and 4 at 3.46 Å)"}, "shortest_distances_of_other_pairs_Å": {"Mg–Mg": 3.89}, "lowest_mixture_of_other_formulas": [{"formula": "CaMg2", "space_group": "P6_3/mmc", "share_of_atoms": 0.6, "formation_energy_eV_per_atom": -0.131, "structure_is_from": "the Materials Project"}, {"formula": "Ca", "share_of_atoms": 0.3}, {"formula": "Ba", "share_of_atoms": 0.1}], "energy_above_that_mixture_meV_per_atom": 28}, "structure": {"cell": {"a": 3.994, "c": 22.369}, "sites": [["Ba", "1a", 0, 0, 0], ["Ca", "1d", 0.5, 0.5, 0.5], ["Ca", "2h", 0.5, 0.5, 0.1469], ["Ca", "2h", 0.5, 0.5, 0.3239], ["Mg", "2g", 0, 0, 0.2363], ["Mg", "2g", 0, 0, 0.413]], "relaxed_in": "r²SCAN", "before_relaxation": {"source": "a calculated one from the Alexandria database", "space_group": "P4/mmm", "cell": {"a": 3.994, "c": 22.091}, "sites": [["Ba", "1a", 0, 0, 0], ["Ca", "1d", 0.5, 0.5, 0.5], ["Ca", "2h", 0.5, 0.5, 0.1441], ["Ca", "2h", 0.5, 0.5, 0.3226], ["Mg", "2g", 0, 0, 0.2338], ["Mg", "2g", 0, 0, 0.4116]]}}, "notes_on_the_results": {"notes": ["The relaxed crystal is itself among the listed phases, one from Alexandria.", "No moments survive from a start with parallel spins."]}, "run_times": {"relaxation_and_ground_state": ["The learned potential PET-MAD, first guess at the structure, which DFT may not use (10 atoms): 11 s on 4 vCPUs (Intel Xeon).", "r²SCAN single point, 3 runs (10 atoms): from 9 s (98 k-points, light settings) to 17 s (32 k-points, spin-polarised) on 4 vCPUs (AMD EPYC), summing to 39 s.", "r²SCAN relaxation, 2 runs (10 atoms): 10 s (100 k-points, 5 steps) and 12 s (288 k-points, 4 steps) on 16 vCPUs (AMD EPYC).", "r²SCAN single point with band energies (10 atoms, 128 k-points, bands at 77 k-points): 11 s on 16 vCPUs (AMD EPYC).", "Together these used 12 vCPU-minutes."]}}